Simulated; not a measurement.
{"formula": "Rb2Ti(IO3)6", "space_group": "R-3", "property": "orbital make-up of the electronic states", "method": {"name": "r²SCAN, with Löwdin's projections of the states", "program": "our DFT code", "known_error": "In our tests on 61 crystals, our DFT code and VASP agreed within 0.05 eV on a centre and 1 point on a share nine times in ten, but another choice of orbitals often changes a share by 10 to 60% of itself, and typically moves a centre by 0.1 eV, or by 0.3 for an early metal's d and 0.7 for a metal's p."}, "notes": ["Our DFT code projects the states on free atoms' orbitals, made orthogonal by Löwdin's method, and our own script averages over energy, so counts and shares are approximate.", "A shell's centre is the mean energy of the middle 80% of its filled states, over all its element's atoms, and its marks are the means around their 10% and 90% points. Its count includes its share of the bonds, so a formally empty shell has one too.", "What a shell has below the lowest energy that is counted, as in the 2s bands of N, O and F, is left out, so its count can be short.", "Energies are from the valence-band top, and states are counted down to −12 eV, or −17 for Rb 4p. A shell may have gaps between its marks, so its centre is a mean and needn't be a level. Weight in a distant band can pull a mark far out, and the centre too.", "The shares of the highest filled and the lowest empty state are means over any states that are degenerate with them. Those within 0.3 eV can differ, since a flatter band nearby can outweigh that state.", "The rest of the states lies in shells that aren't named, such as most elements' outer s, or in no orbital, as between the atoms. Most metals' empty p shells aren't projected on, so their neighbours' counts and shares take in part of that weight.", "These states are calculated without spin–orbit coupling, which would split I 5p and Rb 4p.", "The remaining notes are on the crystal's structure and ground state.", "In a wide-gap oxide of Ti, V, Nb, Ta, Mo or W, the gap in r²SCAN is typically 0 to 15% below the measured edge of absorption, by our tests."], "values": {"filled_shells": {"Rb 4p": {"electrons_per_atom": 6.0, "centre_eV": -8.1, "lower_mark_eV": -8.3, "upper_mark_eV": -7.9}, "Ti 3d": {"electrons_per_atom": 1.9, "centre_eV": -3.55, "lower_mark_eV": -6.7, "upper_mark_eV": -1.4}, "I 5p": {"electrons_per_atom": 2.2, "centre_eV": -5.01, "lower_mark_eV": -7.4, "upper_mark_eV": -2.2}, "O 2p": {"electrons_per_atom": 4.9, "centre_eV": -2.26, "lower_mark_eV": -5.7, "upper_mark_eV": -0.6}}, "shares_within_0.3_eV_of_the_valence_band_top_percent": {"O 2p": 84, "I 5p": 6, "the rest": 10}, "shares_within_0.3_eV_of_the_conduction_band_bottom_percent": {"Ti 3d": 69, "O 2p": 15, "I 5p": 11, "the rest": 5}, "shares_of_the_highest_filled_state_percent": {"O 2p": 81, "I 5p": 6, "the rest": 13}, "shares_of_the_lowest_empty_state_percent": {"Ti 3d": 60, "I 5p": 20, "O 2p": 14, "the rest": 7}}, "structure": {"cell": {"a": 11.476, "c": 11.471}, "sites": [["Rb", "6c", 0, 0, 0.3316], ["Ti", "3a", 0, 0, 0], ["I", "18f", 0.0194, 0.4035, 0.7761], ["O", "18f", 0.0443, 0.5736, 0.3612], ["O", "18f", 0.0569, 0.1542, 0.1037], ["O", "18f", 0.0634, 0.5408, 0.1235]], "relaxed_in": "r²SCAN", "starting_structure": "a measured one from the Crystallography Open Database"}, "ground_state": {"method": "r²SCAN", "program": "our DFT code", "energy_above_hull_meV_per_atom": 0, "magnetic_order": "none"}, "notes_on_the_results": {"notes": ["The highest energy at which Rb 4p holds most of the states is −8.01 eV, and the next band begins 1.40 eV above that."]}, "run_times": {"this_property": ["Our DFT code, r²SCAN single point with density of states (27 atoms, 4×4×4 k-mesh, 8×8×8 k-mesh for the density of states): 50 s on 16 vCPUs (AMD EPYC)."]}}